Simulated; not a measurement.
{"series": "Ions by the loss of Cl from IrCl2Brₙ, in the gas", "what_changes": "the number of Br ligands, n", "about": "These values are gathered from the members' own records, and the series may have further members that aren't given here. A pair of members is compared in the methods that have both. The methods disagree on it if two put it in opposite orders, each by more than any stated margin, and it's otherwise too close to tell if one is within that margin. Signs are counted likewise. A percentage is null where the mean size is within the margin. Agreement between methods doesn't show that they're right.", "quantities": [{"quantity": "the threshold at 0 K of dissociative attachment, with the electron on what is lost, in eV", "methods_and_checks": ["A threshold is the least energy that an electron has to bring for the parts at rest, with no barrier or resonance calculated, and a negative one means that the step gives out energy. Single points in PySCF, in a triple-zeta basis with diffuse functions (quadruple zeta for CCSD(T)), on ωB97X-D3(BJ) structures, with a shared spin–orbit shift and, unless the value is vertical, zero-point energy. A member may never have been made. Each ion has the lowest form that any start reached. Other isomers weren't searched for, and may lie lower. Thresholds of attachment aren't checked against measurements."], "members": [{"member": "e⁻ + IrCl2 → IrCl + Cl⁻", "ωB97M-V": 0.33, "PBE0-D3(BJ)": 0.5, "r²SCAN-D4": 0.61, "B2GP-PLYP-D3(BJ)": 0.4, "CCSD(T)": 0.44}, {"member": "e⁻ + IrCl2Br → IrClBr + Cl⁻", "ωB97M-V": -1.18, "PBE0-D3(BJ)": -0.89, "r²SCAN-D4": -0.79, "B2GP-PLYP-D3(BJ)": -0.92, "CCSD(T)": -1.04}, {"member": "e⁻ + IrCl2Br2 → IrClBr2 + Cl⁻", "note": "The methods disagree on the spin of IrCl2Br2: the quartet is lower in PBE0-D3(BJ) and r²SCAN-D4, by up to 0.22 eV. The relaxed IrCl2Br2 is taken as the doublet in every method.", "ωB97M-V": -1.4, "PBE0-D3(BJ)": -1.23, "r²SCAN-D4": -1.14, "B2GP-PLYP-D3(BJ)": -1.16, "CCSD(T)": -1.35}], "agreement": {"margin": 0.05, "all methods": {"on_each_member's_sign": {"agree": 3, "disagree": 0}, "on_each_pair's_order": {"agree": 3, "disagree": 0}}, "PBE0-D3(BJ) against ωB97M-V": {"on_each_member's_sign": {"agree": 3, "disagree": 0}, "on_each_pair's_order": {"agree": 3, "disagree": 0}, "mean_difference": 0.21, "mean_absolute_difference_as_percent_of_the_mean_size": 21.6, "mean_absolute_difference_in_changes_between_members_as_percent_of_their_mean_size": 6.9}, "r²SCAN-D4 against ωB97M-V": {"on_each_member's_sign": {"agree": 3, "disagree": 0}, "on_each_pair's_order": {"agree": 3, "disagree": 0}, "mean_difference": 0.31, "mean_absolute_difference_as_percent_of_the_mean_size": 32.0, "mean_absolute_difference_in_changes_between_members_as_percent_of_their_mean_size": 7.5}, "B2GP-PLYP-D3(BJ) against ωB97M-V": {"on_each_member's_sign": {"agree": 3, "disagree": 0}, "on_each_pair's_order": {"agree": 3, "disagree": 0}, "mean_difference": 0.19, "mean_absolute_difference_as_percent_of_the_mean_size": 19.6, "mean_absolute_difference_in_changes_between_members_as_percent_of_their_mean_size": 11.0}, "CCSD(T) against ωB97M-V": {"on_each_member's_sign": {"agree": 3, "disagree": 0}, "on_each_pair's_order": {"agree": 3, "disagree": 0}, "mean_difference": 0.1, "mean_absolute_difference_as_percent_of_the_mean_size": 10.3, "mean_absolute_difference_in_changes_between_members_as_percent_of_their_mean_size": 5.2}}}, {"quantity": "the threshold at 0 K of dissociative ionisation, in eV", "methods_and_checks": ["A threshold is the least energy that an electron has to bring for the parts at rest, with no barrier or resonance calculated, and a negative one means that the step gives out energy. Single points in PySCF, in a triple-zeta basis with diffuse functions (quadruple zeta for CCSD(T)), on ωB97X-D3(BJ) structures, with a shared spin–orbit shift and, unless the value is vertical, zero-point energy. A member may never have been made. Each ion has the lowest form that any start reached. Other isomers weren't searched for, and may lie lower. The check that follows covers only the members that are marked as within it. On 16 measured thresholds of dissociative ionisation (of halomethanes, three hydrides and three carbonyls), ωB97M-V is off by a mean of 0.25 eV (2.1%), which passes the limit of 3% that was set beforehand, as do its trends."], "members": [{"member": "e⁻ + IrCl2 → IrCl⁺ + Cl + 2 e⁻", "ωB97M-V": 12.94, "PBE0-D3(BJ)": 12.98, "r²SCAN-D4": 13.23, "B2GP-PLYP-D3(BJ)": 13.0, "CCSD(T)": 12.99}, {"member": "e⁻ + IrCl2Br → IrClBr⁺ + Cl + 2 e⁻", "note": "The triplet of IrClBr⁺ lies too close to its quintet to be sure of its spin.", "ωB97M-V": 12.32, "PBE0-D3(BJ)": 12.22, "r²SCAN-D4": 12.32, "B2GP-PLYP-D3(BJ)": 12.27, "CCSD(T)": 12.28}, {"member": "e⁻ + IrCl2Br2 → IrClBr2⁺ + Cl + 2 e⁻", "note": "The methods disagree on the spin of IrCl2Br2: the quartet is lower in PBE0-D3(BJ) and r²SCAN-D4, by up to 0.22 eV. The relaxed IrCl2Br2 is taken as the doublet in every method. The methods disagree on the spin of IrClBr2⁺: the doublet is lower in B2GP-PLYP-D3(BJ), by up to 0.04 eV. The relaxed IrClBr2⁺ is taken as the quartet in every method.", "ωB97M-V": 11.61, "PBE0-D3(BJ)": 11.46, "r²SCAN-D4": 11.39, "B2GP-PLYP-D3(BJ)": 11.43, "CCSD(T)": 11.47}], "agreement": {"margin": 0.05, "all methods": {"on_each_member's_sign": {"agree": 3, "disagree": 0}, "on_each_pair's_order": {"agree": 3, "disagree": 0}}, "PBE0-D3(BJ) against ωB97M-V": {"on_each_member's_sign": {"agree": 3, "disagree": 0}, "on_each_pair's_order": {"agree": 3, "disagree": 0}, "mean_difference": -0.07, "mean_absolute_difference_as_percent_of_the_mean_size": 0.8, "mean_absolute_difference_in_changes_between_members_as_percent_of_their_mean_size": 14.3}, "r²SCAN-D4 against ωB97M-V": {"on_each_member's_sign": {"agree": 3, "disagree": 0}, "on_each_pair's_order": {"agree": 3, "disagree": 0}, "mean_difference": 0.0233, "mean_absolute_difference_as_percent_of_the_mean_size": 1.4, "mean_absolute_difference_in_changes_between_members_as_percent_of_their_mean_size": 38.3}, "B2GP-PLYP-D3(BJ) against ωB97M-V": {"on_each_member's_sign": {"agree": 3, "disagree": 0}, "on_each_pair's_order": {"agree": 3, "disagree": 0}, "mean_difference": -0.0567, "mean_absolute_difference_as_percent_of_the_mean_size": 0.8, "mean_absolute_difference_in_changes_between_members_as_percent_of_their_mean_size": 18.0}, "CCSD(T) against ωB97M-V": {"on_each_member's_sign": {"agree": 3, "disagree": 0}, "on_each_pair's_order": {"agree": 3, "disagree": 0}, "mean_difference": -0.0433, "mean_absolute_difference_as_percent_of_the_mean_size": 0.6, "mean_absolute_difference_in_changes_between_members_as_percent_of_their_mean_size": 14.3}}}, {"quantity": "the threshold at 0 K of dissociative attachment, with the electron on what remains, in eV", "methods_and_checks": ["A threshold is the least energy that an electron has to bring for the parts at rest, with no barrier or resonance calculated, and a negative one means that the step gives out energy. Single points in PySCF, in a triple-zeta basis with diffuse functions (quadruple zeta for CCSD(T)), on ωB97X-D3(BJ) structures, with a shared spin–orbit shift and, unless the value is vertical, zero-point energy. A member may never have been made. Each ion has the lowest form that any start reached. Other isomers weren't searched for, and may lie lower. Thresholds of attachment aren't checked against measurements."], "members": [{"member": "e⁻ + IrCl2 → IrCl⁻ + Cl", "note": "The doublet of IrCl⁻ lies too close to its quartet to be sure of its spin.", "ωB97M-V": 2.16, "PBE0-D3(BJ)": 2.18, "r²SCAN-D4": 2.24, "B2GP-PLYP-D3(BJ)": 2.03, "CCSD(T)": 1.97}, {"member": "e⁻ + IrCl2Br → IrClBr⁻ + Cl", "ωB97M-V": -0.7, "PBE0-D3(BJ)": -0.36, "r²SCAN-D4": -0.14, "B2GP-PLYP-D3(BJ)": -0.52, "CCSD(T)": -0.64}, {"member": "e⁻ + IrCl2Br2 → IrClBr2⁻ + Cl", "note": "The methods disagree on the spin of IrCl2Br2: the quartet is lower in PBE0-D3(BJ) and r²SCAN-D4, by up to 0.22 eV. The relaxed IrCl2Br2 is taken as the doublet in every method. The quartet of IrClBr2⁻ lies too close to its doublet to be sure of its spin.", "ωB97M-V": -1.37, "PBE0-D3(BJ)": -0.96, "r²SCAN-D4": -0.65, "B2GP-PLYP-D3(BJ)": -0.97, "CCSD(T)": -1.27}], "agreement": {"margin": 0.05, "all methods": {"on_each_member's_sign": {"agree": 3, "disagree": 0}, "on_each_pair's_order": {"agree": 3, "disagree": 0}}, "PBE0-D3(BJ) against ωB97M-V": {"on_each_member's_sign": {"agree": 3, "disagree": 0}, "on_each_pair's_order": {"agree": 3, "disagree": 0}, "mean_difference": 0.257, "mean_absolute_difference_as_percent_of_the_mean_size": 18.2, "mean_absolute_difference_in_changes_between_members_as_percent_of_their_mean_size": 11.0}, "r²SCAN-D4 against ωB97M-V": {"on_each_member's_sign": {"agree": 3, "disagree": 0}, "on_each_pair's_order": {"agree": 3, "disagree": 0}, "mean_difference": 0.453, "mean_absolute_difference_as_percent_of_the_mean_size": 32.2, "mean_absolute_difference_in_changes_between_members_as_percent_of_their_mean_size": 18.1}, "B2GP-PLYP-D3(BJ) against ωB97M-V": {"on_each_member's_sign": {"agree": 3, "disagree": 0}, "on_each_pair's_order": {"agree": 3, "disagree": 0}, "mean_difference": 0.15, "mean_absolute_difference_as_percent_of_the_mean_size": 16.8, "mean_absolute_difference_in_changes_between_members_as_percent_of_their_mean_size": 15.0}, "CCSD(T) against ωB97M-V": {"on_each_member's_sign": {"agree": 3, "disagree": 0}, "on_each_pair's_order": {"agree": 3, "disagree": 0}, "mean_difference": -0.01, "mean_absolute_difference_as_percent_of_the_mean_size": 8.3, "mean_absolute_difference_in_changes_between_members_as_percent_of_their_mean_size": 8.2}}}]}